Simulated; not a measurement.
{"formula": "C14H12N4", "space_group": "P-1", "property": "band gap", "method": {"name": "HSE06, without phonons or spin–orbit coupling, but for the values that name the coupling", "program": "dft", "known_error": ""}, "notes": ["Coordinates of k are in the reciprocal axes of the conventional cell."], "structure": {"cell": {"a": 4.238, "b": 11.594, "c": 11.907, "alpha": 98.08, "beta": 98.97, "gamma": 92.93}, "sites": [["C", "2i", 0.0126, 0.3699, 0.2355], ["C", "2i", 0.0756, 0.1887, 0.7003], ["C", "2i", 0.1671, 0.4556, 0.3256], ["C", "2i", 0.1425, 0.1661, 0.8125], ["C", "2i", 0.1826, 0.1139, 0.6149], ["C", "2i", 0.2053, 0.7233, 0.7434], ["C", "2i", 0.2548, 0.4572, 0.1047], ["C", "2i", 0.2593, 0.7243, 0.63], ["C", "2i", 0.3681, 0.5431, 0.3016], ["C", "2i", 0.3477, 0.0195, 0.645], ["C", "2i", 0.3715, 0.8106, 0.8282], ["C", "2i", 0.4125, 0.545, 0.1882], ["C", "2i", 0.405, 0.0036, 0.7601], ["C", "2i", 0.4105, 0.0961, 0.2022], ["H", "2i", 0.0562, 0.7375, 0.3207], ["H", "2i", 0.0674, 0.2234, 0.8824], ["H", "2i", 0.1296, 0.4522, 0.413], ["H", "2i", 0.1375, 0.1303, 0.5267], ["H", "2i", 0.1889, 0.7528, 0.9557], ["H", "2i", 0.2315, 0.0628, 0.1266], ["H", "2i", 0.2824, 0.4543, 0.0153], ["H", "2i", 0.2855, 0.1332, 0.2706], ["H", "2i", 0.4337, 0.9585, 0.5812], ["H", "2i", 0.4754, 0.876, 1.0011], ["H", "2i", 0.4867, 0.6095, 0.3706], ["H", "2i", 0.4309, 0.388, 0.8339], ["N", "2i", 0.0604, 0.3718, 0.1263], ["N", "2i", 0.3058, 0.7253, 0.5364], ["N", "2i", 0.3036, 0.076, 0.8426], ["N", "2i", 0.3373, 0.818, 0.9376]], "relaxed_in": "r²SCAN+rVV10", "starting_structure": "a measured one from the Crystallography Open Database"}, "values": {"band_gap_eV": 3.5, "gap_type": "indirect, but nearly direct", "valence_top_at": "zone-boundary point k = (0.5, 0, 0)", "conduction_bottom_at": "zone-boundary point k = (0.5, −0.5, 0)", "least_direct_gap_eV": 3.51, "least_direct_gap_at": "zone-boundary point k = (0.5, 0, 0)", "band_gap_with_spin_orbit_eV": 3.5}, "ground_state": {"method": "r²SCAN+rVV10", "program": "dft", "energy_above_hull_meV_per_atom": 212, "band_gap_eV": 2.78, "magnetic_order": "none"}, "notes_on_the_results": {"notes": ["At their nearest, the two edges' k-points lie 0.27 Å⁻¹ apart.", "Spin–orbit coupling doesn't change the gap in r²SCAN on this structure, and so is taken not to change HSE06's.", "The remaining notes are on the crystal's structure and ground state.", "Its volume ends 7% smaller than in the measured structure from which it began. The calculation leaves out thermal and zero-point expansion."]}, "run_times": {"this_property": ["HSE06 single point with band energies (60 atoms, 20 k-points, bands at 4 k-points): 43 s on 32 vCPUs (Intel Xeon).", "r²SCAN single point, 2 runs (60 atoms): 5 s (20 k-points) and 24 s (81 k-points) on 16 vCPUs.", "r²SCAN single point with band energies, 2 runs (60 atoms, 20 k-points): 15 s (bands at 29 k-points) and 27 s (bands at 105 k-points) on 16 vCPUs (Intel Xeon).", "r²SCAN+SOC single point with band energies (60 atoms, 20 k-points, with a search for the band edges over many further k-points): 32 s on 16 vCPUs (Intel Xeon).", "Together these used 50 vCPU-minutes.", "Of these, the runs added for a study of the band edges with spin–orbit coupling (methods run: r²SCAN, r²SCAN+SOC) used 27 vCPU-minutes.", "A calculation may also rest on runs that weren't added for it."]}}